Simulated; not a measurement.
{"property": "segregation of a dopant, solute or vacancy to a planar fault", "host": "Ir", "host_structure": "fcc", "fault": "coherent twin boundary on (1 1 1)", "guest": "Ru on a site of Ir", "series": ["Guests on sites of Ir at the coherent twin boundary on (1 1 1) in fcc Ir"], "definition": "A segregation energy is that of the cell with the guest at a site, less that with it at the reference, 8.9 Å from the fault's middle. A negative one means that the fault binds the guest.", "method": "r²SCAN, with plane waves and PAW, in a fixed periodic cell of 192 sites, in which the faults lie 18 Å apart and the guest 9.4 Å from its images. The learned potential PET-MAD, which knows no charge, relaxed 15 starts, with the guest or its neighbours pushed off each site. r²SCAN relaxed every atom, from each ideal site, keeping each start's symmetry. The plane waves faded out smoothly about a cutoff of 570 eV, with Gaussian smearing of 0.2 eV, and energies are taken to zero width. It was relaxed on 4×4×1 k-points, and its energy is on 7×7×2. The DFT code's search for lower electronic states ran on each final structure, on the coarser mesh, and included magnetic ones. PBEsol and RPBE repeated the main sites as single points on r²SCAN's structures, at 360 and 360 eV. The structures were scaled by 0.996 for PBEsol and 1.011 for RPBE, which brings the pure host to that functional's own volume. There is no spin–orbit coupling, and no vibration or temperature. Neighbours are listed out to 3.32 Å, or to 1.22 times the nearest one's distance if that is more.", "known_errors": "No segregation energy has been checked directly. The changes that they imply in an intrinsic fault's energy missed their check against four measured alloys of Cu and Ag, with 5 to 10% of solute: all fell, as measured, but the median error was 75% (8 mJ/m²), and the three of Cu fell too far. Wider or longer cells, or denser k-meshes, moved the energies of ten substitutional solutes in nonmagnetic elemental metals by 0.005 eV (5%) on average, and at most by 0.02. Larger cells weren't tried in compounds. A search with three times the starts and no symmetry changed one of 13 cases drawn at random, none of them an interstitial, by over 0.01 eV. That was Ni in TiN, by 0.06, which can leave its site in several directions. A metal's expansion is an estimate, corrected by the finer mesh's stress and a guessed stiffness, and can differ by 0.05 Å from its relaxed structure's.", "segregation_energy_on_the_site_nearest_the_fault's_middle_eV": {"r2SCAN": -0.042, "PBEsol": -0.042, "RPBE": -0.038}, "agreement": "The methods agree on the sign. They span 0.004, or 10% of their mean size.", "sites": [{"height_ang": 0.0, "segregation_energy_eV": {"r2SCAN": -0.042, "PBEsol": -0.042, "RPBE": -0.038}, "r2SCAN": {"without_the_guest": {"stacking": "hexagonal", "neighbours_ang": "6 Ir at 2.719, 6 Ir at 2.727", "bader_charge_e": -0.02}, "neighbours_ang": "12 Ir at 2.710", "move_off_the_site_ang": 0.0, "bader_charge_e": 0.36, "segregation_on_the_coarser_mesh_eV": -0.048}}, {"height_ang": -2.23, "segregation_energy_eV": {"r2SCAN": -0.034, "PBEsol": -0.03, "RPBE": -0.028}, "r2SCAN": {"without_the_guest": {"stacking": "cubic", "neighbours_ang": "3 Ir at 2.710, 6 Ir at 2.719, 3 Ir at 2.727", "bader_charge_e": 0.01}, "neighbours_ang": "3 Ir at 2.701, 6 Ir at 2.706, 3 Ir at 2.714", "move_off_the_site_ang": 0.01, "bader_charge_e": 0.39, "segregation_on_the_coarser_mesh_eV": -0.03}}, {"height_ang": -4.44, "segregation_energy_eV": {"r2SCAN": -0.008}, "r2SCAN": {"without_the_guest": {"stacking": "cubic", "neighbours_ang": "3 Ir at 2.710, 9 Ir at 2.720", "bader_charge_e": 0.0}, "neighbours_ang": "3 Ir at 2.696, 9 Ir at 2.708", "move_off_the_site_ang": 0.0, "bader_charge_e": 0.38, "segregation_on_the_coarser_mesh_eV": -0.009}}, {"height_ang": -6.66, "segregation_energy_eV": {"r2SCAN": 0.008}, "r2SCAN": {"without_the_guest": {"stacking": "cubic", "neighbours_ang": "12 Ir at 2.720", "bader_charge_e": 0.0}, "neighbours_ang": "12 Ir at 2.708", "move_off_the_site_ang": 0.0, "bader_charge_e": 0.38, "segregation_on_the_coarser_mesh_eV": 0.008}}, {"height_ang": -8.88, "role": "the reference", "stands_at_eV": 0.0, "r2SCAN": {"without_the_guest": {"stacking": "cubic", "neighbours_ang": "12 Ir at 2.719", "bader_charge_e": 0.0}, "neighbours_ang": "12 Ir at 2.707", "move_off_the_site_ang": 0.0, "bader_charge_e": 0.38}}], "change_in_the_fault's_energy_for_each_percent_of_those_sites_mJ_per_m2": {"about": "It's an estimate for dilute guests spread at random, with no segregation. One part sums the energies on the 5 atomic planes of Ir nearest the fault, and is uncertain by about 1.0, from the reference alone. The other is from the fault's own stress, as each per cent changes the lattice by −0.017%, taken as alike along all axes.", "r2SCAN": -3.0, "its_parts": {"from_the_sites": -3.2, "from_the_lattice": 0.2}}, "relaxation_volume_at_the_reference_from_the_cell's_pressure_r2SCAN_ang3": -0.7, "clean_fault_r2SCAN": {"energy_mJ_per_m2": 203, "expansion_along_the_normal_ang": 0.0, "volume_for_each_site_ang3": 14.22}, "perfect_crystal_r2SCAN": {"space_group": "Fm-3m (225)", "unstrained_cell_to_which_the_indices_refer": {"a_ang": 3.845, "b_ang": 3.845, "c_ang": 3.845, "alpha": 90.0, "beta": 90.0, "gamma": 90.0}, "bulk_modulus_at_fixed_shape_and_sites_GPa": 377}, "structures_r2SCAN": {"about": "The atoms are those nearest the guest, in Å from it, with z along the fault's normal.", "cell_ang": [[8.157, -4.709, 0.0], [0.0, 9.419, 0.0], [0.0, 0.0, 35.528]], "at_a_height_of_0.0_ang": ["Ru 0.000 0.000 0.000", "Ir -1.352 0.781 -2.214", "Ir -1.352 0.781 2.214", "Ir 0.000 -1.561 -2.214", "Ir 0.000 -1.561 2.214", "Ir 1.352 0.781 -2.214", "Ir 1.352 0.781 2.214", "Ir 1.356 2.348 0.000", "Ir 2.711 0.001 0.000", "Ir -1.355 -2.348 0.000", "Ir 1.355 -2.348 0.000", "Ir -2.711 0.001 0.000", "Ir -1.356 2.348 0.000", "Ir -2.718 -1.569 -2.226", "Ir -2.718 -1.569 2.226", "Ir 2.718 -1.569 -2.226", "Ir 2.718 -1.569 2.226", "Ir 0.000 3.139 -2.226", "Ir 0.000 3.139 2.226", "Ir -1.359 -0.784 -4.434", "Ir -1.359 -0.784 4.434", "Ir 0.000 1.569 -4.434", "Ir 0.000 1.569 4.434", "Ir 1.359 -0.784 -4.434", "Ir 1.359 -0.784 4.434", "Ir -4.078 -2.354 0.000", "Ir 0.000 4.709 0.000", "Ir 4.078 -2.354 0.000", "Ir 4.077 0.785 -2.227", "Ir 4.077 0.785 2.227"], "at_the_reference": ["Ru 0.000 0.000 0.000", "Ir 1.354 0.781 -2.209", "Ir -1.354 -0.781 2.209", "Ir 1.354 -0.781 2.209", "Ir 0.000 -1.563 -2.209", "Ir 0.000 1.563 2.209", "Ir -1.354 0.781 -2.209", "Ir 1.354 2.345 0.000", "Ir 2.707 0.000 0.000", "Ir -1.354 -2.345 0.000", "Ir 1.354 -2.345 0.000", "Ir -2.707 0.000 0.000", "Ir -1.354 2.345 0.000", "Ir 2.718 1.569 2.218", "Ir -2.718 -1.569 -2.218", "Ir 0.000 -3.139 2.218", "Ir 2.718 -1.569 -2.218", "Ir -2.718 1.569 2.218", "Ir 0.000 3.139 -2.218", "Ir -4.077 -0.785 2.218", "Ir 2.718 3.139 -2.218", "Ir -2.718 -3.139 2.218", "Ir 4.077 0.785 -2.218", "Ir -1.359 -3.924 -2.218", "Ir 2.718 -3.139 2.218", "Ir 1.359 -3.924 -2.218", "Ir 4.077 -0.785 2.218", "Ir -4.077 0.785 -2.218", "Ir -1.359 3.924 2.218", "Ir -2.718 3.139 -2.218"]}, "run_times": ["r²SCAN relaxation of the perfect crystal, in the DFT code (1 atoms): 14 s on 8 vCPUs (AMD EPYC).", "r²SCAN relaxation of a fault, with single points of it and of the perfect crystal, in the DFT code, in which at least one calculation stopped for want of memory (16 atoms): 831 s on 16 vCPUs (AMD EPYC).", "a search of a guest's sites and forms on the learned potential PET-MAD (192 atoms): 90 s on 16 vCPUs (AMD EPYC).", "r²SCAN runs of the wide cell without a guest, in the DFT code (192 atoms): 143 s on 16 vCPUs (AMD EPYC).", "r²SCAN runs of the wide cell without a guest, in the DFT code (192 atoms): 569 s on 32 vCPUs (AMD EPYC).", "r²SCAN relaxation and single point of a guest at one site, in the DFT code, 5 runs (192 atoms): 1,994 to 3,142 s each on 32 vCPUs (AMD EPYC, Intel Xeon).", "PBEsol search for the perfect crystal's volume, in the DFT code (1 atoms): 5 s on 8 vCPUs (AMD EPYC).", "PBEsol single points on r²SCAN's structures, in the DFT code, 3 runs (192 atoms): 1,121 to 1,415 s each on 16 vCPUs (AMD EPYC).", "RPBE search for the perfect crystal's volume, in the DFT code (1 atoms): 4 s on 8 vCPUs (AMD EPYC).", "RPBE single points on r²SCAN's structures, in the DFT code, 3 runs (192 atoms): 1,250 to 2,527 s each on 16 vCPUs (AMD EPYC, Intel Xeon)."]}